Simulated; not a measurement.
{"formula": "Cu2MgSe2", "space_group": "R-3m", "property": "elastic stiffness", "method": {"name": "r²SCAN, from the stresses under strains of about 1% with the atoms relaxed, at 0 K", "program": "dft", "known_error": "In our tests of r²SCAN on semiconductors and insulators without moments, the bulk modulus was typically 6% from the measured one (167 crystals), and the shear modulus 4%, mostly too high (57)."}, "notes": ["The constants are the independent ones, in Voigt's notation, with x along a and y in the plane of a and b.", "The first three moduli are a polycrystal's, as Hill's means of Reuss's and Voigt's bounds, and they give the sound speeds and the Debye temperature. The hydrostatic bulk modulus is a single crystal's, in the limit of zero pressure. The minimum conductivity is Cahill's estimate of what vibrations alone would carry in the same solid fully disordered, at high temperature, and isn't the crystal's.", "An elastically stable crystal can still have unstable vibrations.", "The remaining notes are on the crystal's structure and ground state.", "r²SCAN puts Cu's and Ag's filled d levels too high, so such a compound's gap is typically 0.6 to 1.1 eV too narrow, and can close."], "values": {"bulk_modulus_GPa": 75.7, "shear_modulus_GPa": 31.3, "young_modulus_GPa": 82.5, "poisson_ratio": 0.32, "elastically_stable": true, "elastic_constants_GPa": {"C11": 117, "C12": 52.7, "C13": 43.1, "C33": 177, "C44": 24.7, "C14": -8.9}, "density_g_per_cm3": 5.71, "hydrostatic_bulk_modulus_GPa": 74.8, "bulk_modulus_bounds_GPa": [74.8, 76.5], "shear_modulus_bounds_GPa": [28.2, 34.4], "universal_anisotropy_index": 1.1, "bulk_over_shear_modulus": 2.42, "young_moduli_along_x_y_z_GPa": [82.9, 82.9, 155], "linear_compressibilities_along_x_y_z_per_TPa": [5.1, 5.1, 3.16], "longitudinal_sound_speed_km_per_s": 4.53, "transverse_sound_speed_km_per_s": 2.34, "mean_sound_speed_km_per_s": 2.62, "debye_temperature_K": 298, "minimum_lattice_thermal_conductivity_W_per_m_K": 0.75}, "structure": {"cell": {"a": 3.939, "c": 20.081}, "sites": [["Cu", "6c", 0, 0, 0.135], ["Mg", "3a", 0, 0, 0], ["Se", "6c", 0, 0, 0.2557]], "relaxed_in": "r²SCAN", "starting_structure": "a calculated one from the Alexandria database"}, "ground_state": {"method": "r²SCAN", "program": "dft", "energy_above_hull_meV_per_atom": 71, "magnetic_order": "none"}, "run_times": {"this_property": ["r²SCAN relaxation in a fixed cell for the elastic constants, 4 runs (5 atoms, 578 k-points): from 10 s (3 steps) to 14 s (4 steps) on 16 vCPUs (AMD EPYC), summing to 49 s."]}}